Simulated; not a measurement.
{"material": "amorphous SiO₂/largely crystalline HfO₂ with an oxide layer of 75% Hg and 25% Ta", "family": "dipole layers between amorphous silica and largely crystalline hafnia", "design": {"dopant": "Hg", "codopant": "Ta", "share": 25}, "added_cations_1e14_per_cm2": {"Hg": 5.44, "Ta": 1.81}, "method": "Learned potentials made this structure. NEP89 quenched the two films, and PET-MAD relaxed them, and then, with every mass set to 25 u, melted the middle of the stack at 5000 K, held it at 3200 K for 4.5 ps, cooled it to 1400 K in 9 ps and then to 100 K, and relaxed it. r²SCAN at 500 eV (PAW, Γ point, dipole correction) then relaxed it for up to 12 steps, towards 0.12 eV/Å. Atoms tagged 0 stayed where the potentials put them, and those tagged 2 moved as one body. The undoped stacks' and crystalline oxides' values were calculated beforehand in the DFT code, with the same PAW files. A threshold shift is the vacuum step of a blank, which is the same stack with a layer of HfO₂, less this stack's.", "check_against_measurements": "This method missed its check: for six elements, differences between mean shifts were 0.32 V off, where 0.25 was allowed and predicting no change gives 0.44. That supports a large change's direction, and not its size. The other quantities are unchecked. No measured shift was compared for Hg.", "limits": "There is no silicon channel, gate metal or fixed charge, and the layer was put at the interface by hand. The potentials have no explicit long-range electrostatics. PET-MAD's energies favour large dipoles more than r²SCAN's do, so it probably exaggerates differences between layers. The slab's free faces can set its gap. The melt's height is fixed by an assumed volume for each oxide, which the added thickness mostly repeats.", "note": "This is one small glass. Its step scatters from glass to glass by 0.6 to 1.2 V, depending on the layer, so only the mean of many is a prediction. A state's shares are as the DFT code divides it among the atoms, and another division would give other shares.", "zero_of_the_shifts": "The blank only adds HfO₂ to HfO₂, which should shift nothing, yet its vacuum step lies 0.26 ± 0.05 V from that of the stack with no layer, for an unknown cause. So the zero of these shifts is unsure by about that much, and those from the blank were mostly more negative than the measured ones.", "r2SCAN": {"vacuum_step_hafnia_less_silica_eV": -1.121, "slab_gap_eV": 1.864, "highest_filled_state_shares": {"O": 0.92, "Si": 0.0, "Hf": 0.03, "Hg": 0.05, "Ta": 0.0}, "lowest_empty_state_shares": {"O": 0.43, "Si": 0.0, "Hf": 0.02, "Hg": 0.48, "Ta": 0.06}, "threshold_shift_V": -0.555, "largest_force_left_eV_per_angstrom": 0.078, "dopants": {"Hg": {"effective_coordination_number": 2.2, "oxygen_bond_angstrom": 2.128, "share_of_its_oxygens_on_Si": 0.18, "share_of_its_oxygens_on_Hf": 0.45}, "Ta": {"effective_coordination_number": 4.6, "oxygen_bond_angstrom": 1.924, "share_of_its_oxygens_on_Si": 0.0, "share_of_its_oxygens_on_Hf": 0.67}}, "Si_O_Si_bridges": 47, "oxygens_on_one_Si": 2, "O_O_bonds": 1}, "structure_from_the_learned_potentials": {"cell_angstrom": [10.5, 10.5, 29.0], "elements": "O O O O Si O O Si Si Si O O Si O O O O Si Si O O O O O Si Si O Si O O O O O Si Si Si O Si Si Si Si O O O O O O Si O O O O O O O O O O Si Si Si O O Si O O Si O O O Si O O O Hf O O Hf O O O Hf O O Hf O Hf Hf O O O O Hf Hf Hf O O O Hf Hf O O O O O O O Hf Hf Hf Hf O O Hf Hf O O O O Hf O O Hf Hf O Hf O Hf O O O Hf O O O O O O Hf O O O O O O O Hg O Ta Hg O O Hg O Hg Hg O O O Hg O Ta O", "tags": "0100101111100111011011101001101010000000011100100110101000010000011011102121121212222122211211122112222222111111122211111211211212121212222212111111111111111111111", "positions_angstrom": [[6.782, 2.084, 7.3], [9.452, 8.333, 10.338], [2.41, 1.189, 8.098], [6.141, 0.869, 5.061], [1.223, 6.404, 11.823], [6.708, 7.78, 6.329], [5.339, 7.281, 12.207], [10.41, 0.88, 11.305], [10.481, 5.179, 9.561], [6.968, 7.125, 12.016], [2.467, 3.023, 11.795], [4.824, 8.987, 5.182], [7.979, 6.825, 6.747], [4.988, 2.209, 11.768], [4.488, 6.112, 9.886], [1.004, 6.265, 10.222], [10.348, 5.186, 7.982], [2.449, 0.329, 9.491], [8.508, 7.201, 9.64], [9.706, 1.882, 7.703], [1.328, 0.74, 10.568], [8.085, 8.255, 12.576], [9.018, 5.704, 10.024], [5.014, 4.557, 7.498], [5.208, 0.832, 10.908], [10.426, 5.354, 6.367], [1.465, 5.712, 5.915], [0.924, 3.491, 11.718], [2.192, 9.289, 9.086], [2.702, 5.34, 8.193], [0.394, 3.748, 10.188], [10.083, 3.88, 5.811], [0.011, 2.228, 12.226], [9.359, 0.531, 8.537], [7.016, 2.098, 5.688], [4.957, 0.007, 5.789], [5.346, 5.989, 5.239], [6.513, 0.741, 8.158], [1.21, 9.049, 7.821], [5.143, 7.518, 5.849], [9.977, 2.309, 6.157], [7.084, 7.236, 10.395], [10.029, 10.086, 12.244], [0.846, 4.941, 12.481], [9.336, 6.486, 5.872], [7.905, 10.429, 8.176], [3.821, 0.408, 10.253], [2.366, 6.455, 7.066], [0.948, 1.643, 5.822], [5.71, 10.149, 11.853], [6.176, 1.165, 9.661], [7.331, 5.355, 6.936], [0.238, 7.53, 12.484], [8.602, 1.874, 5.348], [4.019, 3.583, 9.75], [1.222, 7.476, 7.611], [6.362, 3.542, 5.288], [3.753, 7.246, 6.712], [2.174, 0.802, 6.502], [4.253, 6.292, 11.507], [5.979, 4.816, 6.217], [10.334, 9.829, 8.096], [5.356, 10.391, 7.386], [4.13, 4.898, 8.814], [1.809, 9.721, 6.474], [2.783, 6.82, 11.988], [3.978, 3.398, 11.375], [3.577, 0.885, 5.681], [9.326, 0.935, 10.109], [4.416, 4.777, 12.106], [9.579, 8.547, 11.938], [8.545, 7.534, 8.067], [7.658, 5.608, 22.113], [9.426, 4.32, 20.117], [2.407, 6.727, 22.409], [2.368, 7.006, 20.183], [2.464, 7.002, 16.482], [9.409, 1.475, 22.411], [9.447, 9.545, 20.076], [7.656, 8.134, 21.921], [4.277, 1.876, 18.26], [4.157, 4.143, 23.509], [4.148, 2.887, 21.926], [5.907, 8.1, 23.872], [2.406, 1.478, 22.411], [7.802, 7.113, 18.266], [5.909, 6.726, 22.404], [4.156, 9.392, 23.507], [2.41, 5.293, 23.939], [0.858, 2.049, 18.339], [2.407, 9.503, 20.095], [0.654, 8.133, 21.923], [7.696, 8.455, 19.823], [2.42, 0.443, 18.574], [4.062, 3.198, 19.799], [5.91, 5.291, 23.933], [0.655, 2.884, 21.928], [5.83, 9.409, 15.874], [5.941, 0.41, 18.512], [5.908, 1.476, 22.409], [9.408, 2.848, 23.881], [2.404, 8.1, 23.879], [5.907, 0.04, 23.936], [2.408, 0.042, 23.937], [4.156, 0.361, 22.117], [7.656, 2.884, 21.925], [5.728, 4.314, 19.666], [9.369, 5.782, 18.708], [7.563, 3.164, 19.77], [0.672, 3.267, 19.904], [4.172, 8.344, 19.839], [5.736, 0.212, 16.442], [7.37, 5.759, 12.785], [0.657, 9.389, 23.508], [7.658, 9.388, 23.506], [9.408, 0.038, 23.937], [5.933, 9.527, 20.021], [0.671, 9.902, 18.271], [6.015, 7.023, 20.232], [9.392, 0.537, 18.547], [9.386, 7.011, 20.312], [7.658, 0.359, 22.119], [2.367, 5.909, 18.357], [6.129, 5.896, 18.355], [9.406, 8.097, 23.875], [0.668, 8.449, 19.828], [2.344, 4.397, 19.969], [7.659, 4.142, 23.506], [5.895, 1.799, 20.254], [9.406, 5.291, 23.935], [3.457, 4.17, 17.764], [0.658, 4.14, 23.512], [2.452, 1.76, 20.251], [5.906, 2.851, 23.877], [9.209, 3.842, 15.829], [0.658, 0.357, 22.118], [0.659, 5.606, 22.119], [2.406, 2.851, 23.882], [9.409, 6.725, 22.406], [4.149, 8.136, 21.923], [9.385, 1.783, 20.181], [4.156, 5.61, 22.118], [7.749, 9.868, 18.265], [0.539, 7.014, 18.338], [5.797, 5.845, 16.416], [7.756, 4.58, 18.256], [7.24, 2.563, 15.852], [8.16, 0.896, 14.65], [3.499, 2.652, 16.503], [9.469, 9.843, 15.208], [4.214, 6.812, 18.453], [4.12, 9.752, 18.33], [0.765, 8.126, 15.842], [0.438, 4.497, 17.973], [6.606, 5.711, 14.636], [4.119, 8.247, 16.124], [5.021, 2.832, 15.522], [2.718, 0.932, 16.571], [7.56, 1.867, 18.239], [6.852, 0.252, 13.342], [9.822, 1.316, 16.64], [0.149, 3.023, 16.589], [1.795, 3.267, 15.676]]}, "structure_after_r2SCAN": {"cell_angstrom": [10.5, 10.5, 29.0], "elements": "O O O O Si O O Si Si Si O O Si O O O O Si Si O O O O O Si Si O Si O O O O O Si Si Si O Si Si Si Si O O O O O O Si O O O O O O O O O O Si Si Si O O Si O O Si O O O Si O O O Hf O O Hf O O O Hf O O Hf O Hf Hf O O O O Hf Hf Hf O O O Hf Hf O O O O O O O Hf Hf Hf Hf O O Hf Hf O O O O Hf O O Hf Hf O Hf O Hf O O O Hf O O O O O O Hf O O O O O O O Hg O Ta Hg O O Hg O Hg Hg O O O Hg O Ta O", "tags": "0100101111100111011011101001101010000000011100100110101000010000011011102121121212222122211211122112222222111111122211111211211212121212222212111111111111111111111", "positions_angstrom": [[6.782, 2.084, 7.3], [9.489, 8.349, 10.328], [2.41, 1.189, 8.098], [6.141, 0.869, 5.061], [1.251, 6.422, 11.812], [6.708, 7.78, 6.329], [5.368, 7.317, 12.178], [10.455, 0.897, 11.285], [10.497, 5.199, 9.56], [6.994, 7.179, 11.982], [2.489, 3.051, 11.797], [4.824, 8.987, 5.182], [7.979, 6.825, 6.747], [5.0, 2.235, 11.761], [4.507, 6.12, 9.866], [1.026, 6.282, 10.21], [10.348, 5.186, 7.982], [2.502, 0.322, 9.496], [8.536, 7.223, 9.639], [9.706, 1.882, 7.703], [1.373, 0.771, 10.55], [8.118, 8.299, 12.555], [9.038, 5.728, 10.032], [5.014, 4.557, 7.498], [5.253, 0.842, 10.949], [10.426, 5.354, 6.367], [1.465, 5.712, 5.915], [0.948, 3.512, 11.7], [2.207, 9.292, 9.076], [2.702, 5.34, 8.193], [0.428, 3.766, 10.168], [10.083, 3.88, 5.811], [0.04, 2.248, 12.198], [9.359, 0.531, 8.537], [7.016, 2.098, 5.688], [4.957, 0.007, 5.789], [5.346, 5.989, 5.239], [6.513, 0.741, 8.158], [1.21, 9.049, 7.821], [5.143, 7.518, 5.849], [9.977, 2.309, 6.157], [7.103, 7.294, 10.362], [10.098, 10.097, 12.218], [0.861, 4.96, 12.461], [9.336, 6.486, 5.872], [7.905, 10.429, 8.176], [3.87, 0.348, 10.294], [2.366, 6.455, 7.066], [0.948, 1.643, 5.822], [5.857, 10.273, 11.971], [6.181, 1.158, 9.663], [7.331, 5.355, 6.936], [0.274, 7.551, 12.471], [8.602, 1.874, 5.348], [4.01, 3.585, 9.742], [1.222, 7.476, 7.611], [6.362, 3.542, 5.288], [3.753, 7.246, 6.712], [2.174, 0.802, 6.502], [4.287, 6.311, 11.491], [5.979, 4.816, 6.217], [10.334, 9.829, 8.096], [5.356, 10.391, 7.386], [4.13, 4.898, 8.814], [1.809, 9.721, 6.474], [2.813, 6.826, 11.967], [3.998, 3.423, 11.37], [3.577, 0.885, 5.681], [9.351, 0.935, 10.107], [4.455, 4.799, 12.084], [9.62, 8.567, 11.927], [8.545, 7.534, 8.067], [8.388, 6.088, 22.151], [10.157, 4.786, 20.189], [3.136, 7.207, 22.447], [3.113, 7.462, 20.218], [3.177, 7.586, 16.546], [10.138, 1.956, 22.448], [10.173, 9.995, 20.11], [8.386, 8.614, 21.958], [4.992, 2.362, 18.286], [4.886, 4.624, 23.547], [4.878, 3.367, 21.964], [6.636, 8.58, 23.91], [3.136, 1.959, 22.449], [8.521, 7.546, 18.315], [6.638, 7.206, 22.442], [4.886, 9.873, 23.545], [3.139, 5.773, 23.977], [1.531, 2.439, 18.357], [3.128, 9.954, 20.138], [1.383, 8.614, 21.961], [8.417, 8.9, 19.862], [3.125, 0.879, 18.618], [4.756, 3.661, 19.836], [6.64, 5.772, 23.971], [1.384, 3.365, 21.966], [6.534, 9.945, 15.909], [6.661, 0.873, 18.578], [6.637, 1.956, 22.447], [10.137, 3.329, 23.919], [3.134, 8.581, 23.917], [6.636, 0.52, 23.974], [3.138, 0.522, 23.975], [4.886, 0.842, 22.155], [8.386, 3.364, 21.963], [6.423, 4.759, 19.696], [10.085, 6.212, 18.758], [8.287, 3.607, 19.808], [1.372, 3.696, 19.918], [4.906, 8.806, 19.884], [6.464, 0.752, 16.502], [7.43, 5.79, 12.686], [1.386, 9.869, 23.546], [8.387, 9.869, 23.544], [10.137, 0.519, 23.975], [6.659, 9.982, 20.083], [1.398, 10.304, 18.306], [6.736, 7.478, 20.274], [10.104, 0.958, 18.589], [10.121, 7.474, 20.349], [8.387, 0.839, 22.157], [3.136, 6.39, 18.365], [6.854, 6.328, 18.402], [10.136, 8.578, 23.913], [1.394, 8.875, 19.86], [3.036, 4.849, 19.948], [8.388, 4.622, 23.544], [6.613, 2.255, 20.29], [10.136, 5.772, 23.973], [4.111, 4.635, 17.717], [1.387, 4.621, 23.55], [3.163, 2.224, 20.279], [6.636, 3.332, 23.915], [9.859, 4.088, 15.74], [1.387, 0.838, 22.156], [1.389, 6.086, 22.157], [3.135, 3.331, 23.92], [10.139, 7.205, 22.444], [4.878, 8.616, 21.961], [10.118, 2.241, 20.22], [4.886, 6.09, 22.156], [8.449, 10.3, 18.311], [1.279, 7.398, 18.385], [6.515, 6.196, 16.493], [8.48, 5.013, 18.324], [7.943, 2.819, 15.763], [8.642, 1.134, 14.457], [4.195, 3.076, 16.508], [10.006, 10.195, 15.168], [4.951, 7.283, 18.482], [4.857, 10.218, 18.386], [1.425, 8.65, 15.916], [1.03, 4.849, 17.95], [6.989, 5.88, 14.633], [4.814, 8.824, 16.163], [5.683, 3.281, 15.482], [3.441, 1.344, 16.623], [8.302, 2.306, 18.292], [7.181, 0.444, 13.314], [10.489, 1.653, 16.645], [0.814, 3.383, 16.59], [2.454, 3.626, 15.674]]}, "run_times": ["melt and quench of 2 cells with the learned potential PET-MAD, 64 runs (163 atoms): 2,090 to 4,747 s each on 4 vCPUs (AMD EPYC, Intel Xeon).", "r²SCAN relaxation, 121 runs (163 atoms): 178 to 1,068 s each on 16 vCPUs (AMD EPYC, Intel Xeon).", "HSE06 single point, 3 runs (163 atoms): 569 to 988 s each on 16 vCPUs (AMD EPYC, Intel Xeon)."]}